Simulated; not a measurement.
{"formula": "CaCuBi", "space_group": "P6_3/mmc", "property": "relaxed structure and formation energy", "method": {"name": "r²SCAN+rVV10", "program": "dft", "known_error": "On compounds with a large volume per atom in our tests, it missed measured formation enthalpies by 0.06 eV per atom and volumes by 1.7% on average."}, "notes": ["A learned potential took the relaxation's first steps, and DFT finished it. No distortion of lower symmetry was looked for, except any that an order of spins or orbitals brings, so the crystal may be unstable against one.", "The values with spin–orbit coupling rest on a further run, with no atom moved. All the others leave it out. In our tests on four compounds of Pb, formation energies lay 0.12 eV per atom below measured enthalpies on average without the coupling, and 0.03 below with it.", "The hull is built from a list of measured and predicted phases of these elements, in the same method. Most of those were relaxed by a learned potential and then loosely by DFT, which in a few left the potential's cell as it was.", "In our tests the cohesive energies of 22 transition metals missed by 0.4 eV per atom on average, and a compound carries its elements' errors in proportion.", "Without spin–orbit coupling, which lowers free atoms of Tl, Pb, Bi and Po, the cohesive energy is too high.", "The formation energy is relative to fcc Ca, fcc Cu and rhombohedral Bi."], "caution": "Some of these results are doubtful; see the notes after them.", "structure": {"cell": {"a": 4.537, "c": 8.201}, "sites": [["Ca", "2a", 0, 0, 0], ["Cu", "2c", "1/3", "2/3", 0.25], ["Bi", "2d", "1/3", "2/3", 0.75]], "relaxed_in": "r²SCAN+rVV10", "before_relaxation": {"source": "a calculated one from the Materials Project", "space_group": "P6_3/mmc", "cell": {"a": 4.612, "c": 8.299}, "sites": [["Ca", "2a", 0, 0, 0], ["Cu", "2c", "1/3", "2/3", 0.25], ["Bi", "2d", "1/3", "2/3", 0.75]]}}, "values": {"formation_energy_eV_per_atom": -0.572, "energy_above_hull_meV_per_atom": 53, "cohesive_energy_eV_per_atom": 3.54, "band_gap_eV": 0.0, "states_at_fermi_level_per_eV_per_atom": 0.03, "unenhanced_sommerfeld_coefficient_mJ_per_K2_per_mol_of_atoms": 0.07, "density_g_per_cm3": 7.1, "volume_Å3_per_atom": 24.37, "magnetic_order": "none", "formation_energy_with_spin_orbit_eV_per_atom": -0.545, "band_gap_with_spin_orbit_eV": 0.0, "states_at_fermi_level_with_spin_orbit_per_eV_per_atom": 0.06, "dimensions_of_bonding": 3, "is_polar": false, "nearest_neighbours_Å": {"Cu–Bi": 2.62, "Ca–Cu": 3.33}, "neighbours": {"Ca": "6 Cu at 3.33 Å and 6 Bi at 3.33 Å", "Cu": "3 Bi at 2.62 Å and 6 Ca at 3.33 Å", "Bi": "3 Cu at 2.62 Å and 6 Ca at 3.33 Å"}, "lowest_mixture_of_other_formulas": [{"formula": "Ca11Bi10", "space_group": "I4/mmm", "share_of_atoms": 0.583, "formation_energy_eV_per_atom": -0.98, "structure_is_from": "the Materials Project"}, {"formula": "Cu", "share_of_atoms": 0.333}, {"formula": "CaBi2", "space_group": "Cmcm", "share_of_atoms": 0.083, "formation_energy_eV_per_atom": -0.641, "structure_is_from": "the Materials Project"}], "energy_above_that_mixture_meV_per_atom": 53}, "notes_on_the_results": {"notes": ["The states at the Fermi level are averaged over about 0.1 eV. Its bands overlap so little that this average may be what gives it most of them, so they and the Sommerfeld coefficient are only rough.", "Another structure of this formula, one built by analogy with a form of CaAgBi, in space group P6_3mc, is level with the crystal, and its volume is about 4% smaller.", "The relaxed crystal is itself among the listed phases, one from the Materials Project, and the Materials Project or the COD lists a sample in its space group.", "No lower state came from starting with parallel spins.", "It has no gap, as the valence and conduction bands overlap, by at least 0.16 eV.", "With spin–orbit coupling it has no gap, as the valence and conduction bands overlap by at least 0.34 eV. Without it there is none, as they overlap by at least 0.16 eV. The two overlaps come from different k-points, so a change in them needn't all be the coupling's.", "Its bands, in r²SCAN+rVV10, touch or overlap only slightly, and that functional can close a real gap."]}, "run_times": {"relaxation_and_ground_state": ["r²SCAN+rVV10 single point, 5 runs (6 atoms): from 4 s (320 k-points, light settings) to 36 s (320 k-points, spin-polarised, light settings) on 4 vCPUs, summing to 85 s.", "r²SCAN+rVV10 relaxation (6 atoms, 320 k-points, 4 steps): 49 s on 4 vCPUs (Intel Xeon).", "r²SCAN+rVV10 single point with band energies, 2 runs (6 atoms, 405 k-points): 7 s (bands at 147 k-points) and 8 s (bands at 416 k-points) on 16 vCPUs.", "r²SCAN+rVV10 single point with band energies (6 atoms, 405 k-points, bands at 18 k-points): 6 s on 4 vCPUs (AMD EPYC).", "r²SCAN+rVV10 single point with density of states (6 atoms, 196 k-points, 1,568-point k-mesh for the density of states): 22 s on 4 vCPUs (Intel Xeon).", "r²SCAN+rVV10+SOC single point with density of states (6 atoms, 196 k-points, 1,568-point k-mesh for the density of states): 26 s on 16 vCPUs (AMD EPYC).", "r²SCAN+rVV10+SOC single point with band energies (6 atoms, 196 k-points, bands at 9 k-points): 37 s on 16 vCPUs (Intel Xeon).", "Together these used 32 vCPU-minutes."]}}